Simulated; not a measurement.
{"formula": "Sc4C2F3", "space_group": "P-3m1", "property": "relaxed structure and formation energy", "method": {"name": "r²SCAN+rVV10", "program": "dft", "known_error": "On layered crystals in our tests, it missed measured formation enthalpies by 0.08 eV per atom and volumes by 1.9% on average; but in 131 F-rich crystals, r²SCAN+rVV10, mostly without a U, made every volume smaller than the measured one, by 6% on average. Its competing phases and elements may have used any of our builds. Put on one zero, their energies agreed within 0.13 meV per atom in nine of ten, but about one magnetic run in fifty ended in another state."}, "notes": ["The hull is built from a list of measured and predicted phases of these elements, in the same method. Most of those were relaxed by a learned potential and then loosely by DFT, which in a few left the potential's cell as it was.", "In our tests the cohesive energies of 22 transition metals missed by 0.4 eV per atom on average, and a compound carries its elements' errors in proportion.", "The states at the Fermi level are averaged over about 0.1 eV.", "A label such as Sc1 counts that element's sites, in the structure's order.", "Our list of phases has no other structure of this formula, so none was compared."], "values": {"formation_energy_eV_per_atom": -2.327, "energy_above_hull_meV_per_atom": 49, "cohesive_energy_eV_per_atom": 6.21, "band_gap_eV": 0.0, "states_at_fermi_level_per_eV_per_atom": 0.29, "unenhanced_sommerfeld_coefficient_mJ_per_K2_per_mol_of_atoms": 0.69, "density_g_per_cm3": 3.74, "volume_Å3_per_atom": 12.88, "magnetic_order": "none", "dimensions_of_bonding": 2, "is_polar": false, "nearest_neighbours_Å": {"Sc–F": 2.2, "Sc–C": 2.21}, "neighbours": {"Sc1": "3 F at 2.20 Å and 3 C at 2.30 Å [ScF₃C₃ octahedron, angles 86 to 96°]", "Sc2": "3 C at 2.21 Å and 3 F at 2.45 Å [ScC₃F₃ octahedron, uneven bonds, angles 84 to 96°]", "C": "6 Sc (3 at 2.21 and 3 at 2.30 Å)", "F1": "6 Sc at 2.45 Å", "F2": "3 Sc at 2.20 Å"}, "shortest_distances_of_other_pairs_Å": {"Sc–Sc": 3.09}, "lowest_mixture_of_other_formulas": [{"formula": "Sc2CF2", "space_group": "P-3m1", "share_of_atoms": 0.741, "formation_energy_eV_per_atom": -2.732, "structure_is_from": "OQMD"}, {"formula": "Sc3C2F", "space_group": "Immm", "share_of_atoms": 0.222, "formation_energy_eV_per_atom": -1.585, "structure_is_by_analogy": true}, {"formula": "Sc", "share_of_atoms": 0.037}], "energy_above_that_mixture_meV_per_atom": 49}, "structure": {"cell": {"a": 3.278, "c": 12.459}, "sites": [["Sc", "2c", 0, 0, 0.3203], ["Sc", "2d", "1/3", "2/3", 0.1247], ["C", "2d", "1/3", "2/3", 0.7844], ["F", "1a", 0, 0, 0], ["F", "2d", "1/3", "2/3", 0.4105]], "relaxed_in": "r²SCAN+rVV10", "before_relaxation": {"source": "a calculated one from the Alexandria database", "space_group": "P-3m1", "cell": {"a": 3.3, "c": 13.239}, "sites": [["Sc", "2c", 0, 0, 0.3068], ["Sc", "2d", "1/3", "2/3", 0.1222], ["C", "2d", "1/3", "2/3", 0.7922], ["F", "1a", 0, 0, 0], ["F", "2d", "1/3", "2/3", 0.3934]]}}, "notes_on_the_results": {"notes": ["DFT reaches this structure both by itself and after a learned potential has taken the relaxation's first steps. No distortion of lower symmetry was looked for, except any that an order of spins or orbitals brings, so the crystal may be unstable against one.", "Through its 3 C and 3 F, Sc1 shares edges with 9 Sc, and corners with 3 Sc (Sc–C–Sc 176°). Through its 3 C and 3 F, Sc2 shares edges with 12 Sc, and corners with 6 Sc (Sc–C/F–Sc 176 to 180°).", "The strongest bonds, judged by their lengths, form layers, and the shortest contact between those is F–F at 2.92 Å.", "The formation energy is relative to hcp Sc (ferromagnetic in r²SCAN+rVV10, unlike the real metal; the moments lower that metal by about 40 meV per Sc atom), graphite and F₂ molecules.", "No lower state came from starting with parallel spins."]}, "run_times": {"relaxation_and_ground_state": ["The learned potential PET-MAD, first guess at the structure, which DFT may not use (9 atoms): 9 s on 4 vCPUs (AMD EPYC).", "r²SCAN+rVV10 single point, 5 runs (9 atoms): from 7 s (324 k-points, light settings) to 12 s (324 k-points, spin-polarised, light settings) on 4 vCPUs (AMD EPYC), summing to 46 s.", "r²SCAN+rVV10 relaxation, 2 runs (9 atoms): 9 s (363 k-points, 8 steps) and 9 s (900 k-points, 4 steps) on 16 vCPUs (AMD EPYC).", "r²SCAN+rVV10 relaxation, 2 runs (9 atoms): 12 s (144 k-points, 8 steps) and 14 s (192 k-points, 6 steps) on 4 vCPUs (AMD EPYC).", "r²SCAN+rVV10 single point with band energies (9 atoms, 576 k-points, bands at 230 k-points): 6 s on 16 vCPUs (AMD EPYC).", "Together these used 12 vCPU-minutes."]}}